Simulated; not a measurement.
{"formula": "Pd14AgZn", "space_group": "Amm2", "property": "magnetic ground state among collinear orders", "method": {"name": "r²SCAN", "program": "dft", "known_error": "On metals with no moment on V to Ni or in an f shell in our tests, it told rightly whether a magnet has a net moment or is an antiferromagnet in 4 of 7, gave moments to 7 of 18 that have no magnetic order, and made weak magnets' moments several times too large. Its competing phases and elements may have used any of our builds. Put on one zero, their energies agreed within 0.13 meV per atom in nine of ten, but about one magnetic run in fifty ended in another state."}, "notes": ["The moments are spins alone, and a site's is that within a sphere whose radius is about 0.4 of its atom's shortest bond.", "A label such as Pd1 counts that element's sites, in the structure's order."], "caution": "Some of these results are doubtful; see the notes after them.", "values": {"magnetic_order": "ferromagnetic", "kind_of_order_is_decided_in_this_method": false, "net_moment_μB_per_formula_unit": 4.03, "magnetisation_T": 0.2, "site_moments_μB": {"Pd1": 0.36, "Pd2": 0.38, "Pd3": 0.31, "Pd4": 0.29, "Pd5": 0.41, "Pd6": 0.21, "Pd7": 0.27}, "spin_polarisation_at_fermi_level_percent": -58, "list_of_orders": [{"order": "parallel spins", "energy_meV_per_magnetic_atom": 0}, {"order": "spins opposed in all of the Pd4–Pd4 pairs at 4.46 Å (0.3 μB on only 6/7 of the Pd)", "energy_meV_per_magnetic_atom": 3.7}, {"order": "no moments", "energy_meV_per_magnetic_atom": 7.6}]}, "structure": {"cell": {"a": 9.085, "b": 5.521, "c": 9.565}, "sites": [["Pd", "2a", 0, 0, 0], ["Pd", "2a", 0, 0, 0.4994], ["Pd", "4c", 0.2482, 0, 0.6649], ["Pd", "4c", 0.2543, 0, 0.1669], ["Pd", "4d", 0, 0.2493, 0.2498], ["Pd", "4e", 0.5, 0.2486, 0.5799], ["Pd", "8f", 0.2519, 0.2476, 0.4152], ["Ag", "2b", 0.5, 0, 0.8295], ["Zn", "2b", 0.5, 0, 0.3314]], "relaxed_in": "r²SCAN", "starting_structure": "a calculated one from the Alexandria database"}, "ground_state": {"method": "r²SCAN", "program": "dft", "energy_above_hull_meV_per_atom": 27}, "notes_on_the_results": {"notes": ["By their coarse meshes of k-points, the list's energies can be several meV off.", "The polarisation is averaged over about 0.1 eV, and is negative since it favours the minority spin.", "The magnetic order is undecided, since the lowest states are too close to rank with confidence. One of them has opposed spins and no net moment, and the values are for another. DFT often gives a metal weak moments that the real one lacks, so this one's may not be real.", "This is the lowest state found from 11 collinear starts. The list's distances and energies, per Pd, are from rougher runs with fewer k-points, on the structure relaxed from parallel spins. With the full k-points, and relaxed only where that promised a gain, the best other state lies 3.2 meV per Pd higher."]}}